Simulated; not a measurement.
{"fragment": "COOH", "formula": "CHO2", "covered_by": "F*, 12 in the cell, or 10.8 a nm²", "face": "Mo(321)", "about": "Part of a network of reactions for the thermal atomic layer deposition of Mo on itself. The slab was cut from the crystal at rev-vdW-DF2's lattice (a = 3.149 Å), and is 8.2 Å thick, with its lowest 45% of atoms held. It has narrow (110) terraces, between close-packed steps. In rev-vdW-DF2's tests of this slab with Cl, CO and an adatom, a finer k-mesh than the energies' moved an energy of adsorption by up to 0.02 eV (0.9%), a wider cell (where the site was the same) by 0.010 eV (0.5%), and more held layers by 0.007 eV (0.4%), where the percentages are of those energies' mean size.", "method": "Plane-wave PAW DFT in our DFT code. rev-vdW-DF2 made the structures and vibrations, from starts that learned potentials proposed, and r²SCAN+rVV10, optB88-vdW and RPBE are single points on those structures. optB88-vdW is close kin to rev-vdW-DF2, so their agreement shows little. RPBE has no dispersion, so it binds large fragments too weakly, to the slab and to each other. A star marks what is adsorbed. Energies are electronic, with no zero-point energy unless they say so. PET-MAD ran with D3 dispersion. The slab is Mo66, with its lowest 30 atoms held, in a cell of 1.11 nm² by 22.5 Å, with a dipole correction. Its k-mesh is 2×2 shifted for structures and 3×3 for energies, which are extrapolated from a Gaussian smearing of 0.2 eV. Each energy had a search for lower electronic states. rev-vdW-DF2's also tested for a magnet, and the other methods have spin only where it found one. In a bond or a structure the slab's atoms are marked (s) and the layer's (l), and z is from the slab's highest atom under the layer alone. Atoms count as bonded within 1.22 times the sum of their covalent radii plus 0.1 Å, and hollows of different stacking aren't told apart. Wavenumbers are with the slab held still, so by the reduced mass the stretch of a bond to one of its atoms is too low, by up to about half where that atom is much the lighter. The layer is held still too, so the stretch of a heavy atom's bond to one of its light atoms can be several times too low. The layer's copies are spectators, and whatever the equation names is added to them. Every structure has that same count, which stay whole on the slab but are arranged anew, and its energy is taken against the layer alone, as its own search arranged it, which needn't be the lowest way. What is added can squeeze the spectators into the rest of a small cell, which can cost more than on a wide face at this coverage. Only a metal atom that is added, bare or in a complex, may bond to spectators, and not if one of its ligands is their like. Any other bond to one counts as another species, and so as another step. Whether such a layer would form, or last at a process's temperature, isn't tested here.", "the_layer_alone_in_rev-vdW-DF2": {"copies_by_their_bonds": {"F to 2 Mo": 6, "F to 3 Mo": 6}}, "known_errors": ["Against 9 binding energies of H, O and small molecules on Ru, Rh and Ir, derived from measurements, the mean absolute error was 0.33 eV (29% of the mean size) in rev-vdW-DF2, 0.49 (43%) in r²SCAN+rVV10, 0.33 (29%) in optB88-vdW and 0.29 (25%) in RPBE. In rev-vdW-DF2, all of them were too strong. RPBE's error is mostly that of NH₃ and two alkanes, which it binds too weakly or not at all. In rev-vdW-DF2, 7 differences between them of over 0.2 eV (0.61 on average) were 25% off, and 100% had the right sign. So rev-vdW-DF2 missed our pass mark (0.2 eV and 25%, with differences under 50% off and 85% right in sign). Trends between faces are barely tested. No measured case had a halogen, a precursor or a large ligand, or was on Mo or a compound.", "That check is of clean faces. Among spectators only two values were checked, water's binding among O on Ru and CO's barrier to burning among O on Rh (with 0.44 of a layer, against the measured 0.5), and the mean absolute error was 0.18 eV (20% of the mean size) in rev-vdW-DF2, 0.33 (37%) in r²SCAN+rVV10, 0.18 (21%) in optB88-vdW and 0.27 (30%) in RPBE. These are too few for a pass.", "A lower arrangement may exist. A fragment that is no step's reactant has seldom had such a start.", "Of 161 random states and tops on covered faces, a search twice as long from another seed found one lower by over 0.1 eV for 29 (18%), by 1.12 eV at most, and only a higher one for 25. It found one for 1 of the 2 that had none.", "In 14 random cases with no spin in the narrower cells, VASP's r²SCAN+rVV10 gave the saddles' heights over their two ends within 0.008 eV of this program's on average (1.0% of their mean size), and 0.04 eV at worst."], "search": "The learned potential PET-MAD relaxed 68 starts, and then 32 changes to the lowest. Some were set aside, as it broke up (6 starts); it bonded to a spectator (2 starts). Another learned potential relaxed the lowest again. DFT relaxed 5 of the proposed structures.", "reaction": "2 H2O(g) + CH4(g) → COOH* + 3.5 H2(g)", "its_energy_eV": {"covered": {"rev-vdW-DF2": 1.55, "r²SCAN+rVV10": 1.68, "optB88-vdW": 1.5, "RPBE": 2.75, "range": "1.25 eV, 67% of their mean size (0.18 eV without RPBE)", "signs": "agree"}, "clean": {"rev-vdW-DF2": 0.37, "r²SCAN+rVV10": 0.41, "optB88-vdW": 0.31, "RPBE": 1.22}}, "rise_from_the_clean_face_eV": {"rev-vdW-DF2": 1.17, "r²SCAN+rVV10": 1.27, "optB88-vdW": 1.19, "RPBE": 1.53, "range": "0.36 eV, 28% of their mean size (0.10 eV without RPBE)", "signs": "agree"}, "in_rev-vdW-DF2": {"bonded": "O to 2 Mo; C to 2 Mo", "bonded_on_the_clean_face": "O to 2 Mo; C to 2 Mo", "bonds_to_the_slab_Å": {"O1–Mo(s)": [2.19, 2.25], "C2–Mo(s)": [2.12, 2.65]}, "own_bonds_Å": {"O1–C2": 1.32, "C2–O3": 1.32, "O3–H4": 0.99}, "bader_charge_e": -0.65, "bader_charges_e": {"O1": -1.14, "C2": 0.94, "O3": -1.08, "H4": 0.62}, "work_function_eV": {"the_layer_alone": 5.56, "with_it": 5.82}, "wavenumbers_cm-1": "80 203 250 286 352 464 691 730 1087 1258 1339 3436", "to_the_nearest_spectators_Å": ["H4–F(l) 1.82", "O1–F(l) 2.51", "O3–F(l) 3.02"], "structure_Å": "O1 0.00 0.00 0.43; C2 1.20 -0.48 0.67; O3 1.32 -0.98 1.89; H4 2.24 -1.32 1.98; Mo(s) -0.33 -0.97 -1.57; Mo(s) 0.70 1.59 -0.90; Mo(s) 2.71 -0.38 -0.81; F(l) 3.70 -1.46 0.89; F(l) -1.93 1.61 0.36; F(l) -1.21 -2.58 1.54"}, "run_times": ["a search for a fragment's layers with the learned potential PET-MAD (92 atoms): 2,393 s on 16 vCPUs (AMD EPYC).", "anneals by molecular dynamics, and relaxations with a learned potential, and not DFT (78 atoms): 131 s on one shared H100.", "relaxations with a learned potential, and not DFT, 2 runs (78 to 82 atoms): 1 to 2 s each on one shared H100.", "rev-vdW-DF2 relaxation of a slab in our DFT code, 10 runs (78 to 82 atoms): 88 to 398 s each on 16 vCPUs (AMD EPYC, Intel Xeon).", "rev-vdW-DF2 single point on a slab in our DFT code, with a search for lower electronic states, 4 runs (78 to 82 atoms): 32 to 538 s each on 16 vCPUs (AMD EPYC, Intel Xeon).", "a search for a fragment's poses with the learned potential PET-MAD (70 atoms): 281 s on 16 vCPUs (AMD EPYC).", "a search for a fragment's poses among spectators with the learned potential PET-MAD (82 atoms): 243 s on 16 vCPUs (Intel Xeon).", "r²SCAN+rVV10 single point on a slab in our DFT code, with a search for lower electronic states, 2 runs (78 to 82 atoms): 249 to 258 s each on 16 vCPUs (AMD EPYC, Intel Xeon).", "optB88-vdW single point on a slab in our DFT code, with a search for lower electronic states, 2 runs (78 to 82 atoms): 63 to 76 s each on 16 vCPUs (AMD EPYC, Intel Xeon).", "RPBE single point on a slab in our DFT code, with a search for lower electronic states, 2 runs (78 to 82 atoms): 45 to 112 s each on 16 vCPUs (AMD EPYC, Intel Xeon).", "rev-vdW-DF2 force constants of an adsorbate by finite differences in our DFT code (82 atoms): 341 s on 16 vCPUs (AMD EPYC)."]}